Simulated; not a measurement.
{"formula": "Rh3AgIn4", "space_group": "R-3m", "property": "electric field gradients and quadrupole couplings", "method": {"name": "r²SCAN", "program": "dft", "known_error": "In our tests on 74 crystals, 83 quadrupole couplings of various elements lay typically 10% from the measured ones, and within 25% four times in five, though small ones can be far off."}, "notes": ["The gradients are for atoms at rest. Vzz is the tensor's principal value of largest size. A coupling is the size of eQVzz/h, for the isotope's tabulated quadrupole moment Q (Stone, IAEA, INDC(NDS)-0833, 2021). A site's number counts its element's sites in the structure's order.", "Spin–orbit coupling is left out, which can move the gradients at and beside In. In our tests it moved some heavy elements' by next to nothing, and Bi's in Bi₂Se₃ by over half."], "caution": "Some of these results are doubtful; see the notes after them.", "values": {"sites": {"Rh1": {"Vzz_1e21_V_per_m2": -0.85, "asymmetry": 0.0}, "Rh2": {"Vzz_1e21_V_per_m2": -0.32, "asymmetry": 0.0}, "Ag": {"Vzz_1e21_V_per_m2": 1.13, "asymmetry": 0.0}, "In1": {"Vzz_1e21_V_per_m2": -3.66, "asymmetry": 0.0, "Vzz_axis": "along c (towards a neighbouring Rh)", "isotope": "115In", "quadrupole_coupling_size_MHz": 68.4, "highest_NQR_line_MHz": 11.4}, "In2": {"Vzz_1e21_V_per_m2": 5.07, "asymmetry": 0.0, "Vzz_axis": "along c (along its bonds to Ag and Rh)", "isotope": "115In", "quadrupole_coupling_size_MHz": 94.6, "highest_NQR_line_MHz": 15.8}}}, "structure": {"cell": {"a": 4.58, "c": 22.651}, "sites": [["Rh", "3a", 0, 0, 0], ["Rh", "6c", 0, 0, 0.2499], ["Ag", "3b", 0, 0, 0.5], ["In", "6c", 0, 0, 0.122], ["In", "6c", 0, 0, 0.372]], "relaxed_in": "r²SCAN", "starting_structure": "a calculated one from the Alexandria database"}, "ground_state": {"method": "r²SCAN", "program": "dft", "energy_above_hull_meV_per_atom": 79, "magnetic_order": "none"}, "notes_on_the_results": {"notes": ["By Löwdin's projections, In1's p orbital along the axis of Vzz holds 0.77 electrons, and the two across it 0.74 each on average; In2's p orbital along the axis of Vzz holds 0.68 electrons, and the two across it 0.72 each on average. These counts move charge from anions to cations, so they compare only between sites with like neighbours, and to about 0.03 electron. In our tests an imbalance of under 0.2 electron followed the gradient poorly.", "At Rh1, Rh2 and Ag, a coarser mesh of k-points may change the gradient by up to a quarter, or by 0.04 × 10²¹ V/m² where it is small."]}, "run_times": {"this_property": ["r²SCAN single point with electric field gradients (8 atoms, 2,916 k-points): 13 s on 16 vCPUs (AMD EPYC).", "r²SCAN single point with electric field gradients (8 atoms, 1,372 k-points): 20 s on 4 vCPUs (AMD EPYC).", "r²SCAN single point (8 atoms, 864 k-points): 22 s on 4 vCPUs (AMD EPYC).", "Together these used 6.3 vCPU-minutes."]}}